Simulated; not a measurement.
{"formula": "CuPF6", "space_group": "Fm-3m", "property": "relaxed structure and formation energy", "method": {"name": "r²SCAN", "program": "dft", "known_error": "On oxides and halides in our tests, it missed measured formation enthalpies by 0.07 eV per atom and volumes by 1% on average. Its competing phases and elements may have used any of our builds. Put on one zero, their energies agreed within 0.13 meV per atom in nine of ten, but about one magnetic run in fifty ended in another state."}, "notes": ["A learned potential took the relaxation's first steps, and DFT finished it. No distortion of lower symmetry was looked for, except any that an order of spins or orbitals brings, so the crystal may be unstable against one.", "The hull is built from a list of measured and predicted phases of these elements, in the same method. Most of those were relaxed by a learned potential and then loosely by DFT, which in a few left the potential's cell as it was.", "In our tests the cohesive energies of 22 transition metals missed by 0.4 eV per atom on average, and a compound carries its elements' errors in proportion.", "The formation energy is relative to fcc Cu, black P (measured enthalpies usually start from red P or else from white P, which lies higher) and F₂ molecules.", "Our list of phases has no other structure of this formula, so none was compared.", "r²SCAN puts Cu's and Ag's filled d levels too high, so such a compound's gap is typically 1 to 2 eV too narrow, and can close."], "structure": {"cell": {"a": 7.663}, "sites": [["Cu", "4a", 0, 0, 0], ["P", "4b", 0.5, 0.5, 0.5], ["F", "24e", 0.2886, 0, 0]], "relaxed_in": "r²SCAN", "before_relaxation": {"source": "a calculated one from the Alexandria database", "space_group": "Fm-3m", "cell": {"a": 7.756}, "sites": [["Cu", "4a", 0, 0, 0], ["P", "4b", 0.5, 0.5, 0.5], ["F", "24e", 0.2881, 0, 0]]}}, "values": {"formation_energy_eV_per_atom": -2.333, "energy_above_hull_meV_per_atom": 106, "cohesive_energy_eV_per_atom": 3.9, "band_gap_eV": 1.37, "gap_is_direct": true, "least_direct_gap_eV": 1.37, "density_g_per_cm3": 3.08, "volume_Å3_per_atom": 14.06, "magnetic_order": "none", "dimensions_of_bonding": 3, "is_polar": false, "nearest_neighbours_Å": {"P–F": 1.62, "Cu–F": 2.21}, "neighbours": {"Cu": "6 F at 2.21 Å [CuF₆ octahedron]", "P": "6 F at 1.62 Å", "F": "1 P at 1.62 Å and 1 Cu at 2.21 Å (P–F–Cu 180°)"}, "lowest_mixture_of_other_formulas": [{"formula": "PF5", "space_group": "P6_3/mmc", "share_of_atoms": 0.75, "formation_energy_eV_per_atom": -2.794, "structure_is_from": "the Materials Project"}, {"formula": "CuF2", "space_group": "P2_1/c", "share_of_atoms": 0.188, "formation_energy_eV_per_atom": -1.833, "structure_is_from": "the Materials Project"}, {"formula": "Cu", "share_of_atoms": 0.062}], "energy_above_that_mixture_meV_per_atom": 106}, "notes_on_the_results": {"notes": ["Through its 6 F, Cu shares corners with 6 P. Through its 6 F, P shares corners with 6 Cu.", "The relaxed crystal is itself among the listed phases, one built by analogy with a form of AgPF₆.", "No moments survive from a start with parallel spins.", "The band gap is direct, at Γ. The valence bands are as high at X, to within 0.01 eV."]}, "run_times": {"relaxation_and_ground_state": ["The learned potential PET-MAD, first guess at the structure, which DFT may not use (8 atoms): 11 s on 4 vCPUs (AMD EPYC).", "r²SCAN single point, 2 runs (8 atoms): 8 s (7×7×7 k-mesh) and 9 s (5×5×5 k-mesh, spin-polarised) on 4 vCPUs (Intel Xeon).", "r²SCAN relaxation (8 atoms, 5×5×5 k-mesh, 5 steps): 4 s on 4 vCPUs (AMD EPYC).", "r²SCAN single point with band energies, 2 runs (8 atoms, 5×5×5 k-mesh): 8 s (bands at 30 k-points) and 11 s (bands at 5 k-points) on 4 vCPUs (Intel Xeon).", "Together these used 3.4 vCPU-minutes."]}}